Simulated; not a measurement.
{"formula": "Ca3ScIn12", "space_group": "P4/mmm", "property": "electric field gradients and quadrupole couplings", "method": {"name": "r²SCAN", "program": "dft", "known_error": "In our tests on 74 crystals, 83 quadrupole couplings of various elements lay typically 10% from the measured ones, and within 25% four times in five, though small ones can be far off."}, "notes": ["The gradients are for atoms at rest. Vzz is the tensor's principal value of largest size. A coupling is the size of eQVzz/h, for the isotope's tabulated quadrupole moment Q (Stone, IAEA, INDC(NDS)-0833, 2021). A site's number counts its element's sites in the structure's order.", "Spin–orbit coupling is left out, which can move the gradients at and beside In. In our tests it moved some heavy elements' by next to nothing, and Bi's in Bi₂Se₃ by over half."], "caution": "Some of these results are doubtful; see the notes after them.", "values": {"sites": {"Ca1": {"Vzz_1e21_V_per_m2": null}, "Ca2": {"Vzz_1e21_V_per_m2": 0.24, "asymmetry": 0.0, "isotope": "43Ca", "quadrupole_coupling_size_MHz": 0.234, "highest_NQR_line_MHz": 0.05}, "Sc": {"Vzz_1e21_V_per_m2": -1.29, "asymmetry": 0.0, "isotope": "45Sc", "quadrupole_coupling_size_MHz": 6.84, "highest_NQR_line_MHz": 1.47}, "In1": {"Vzz_1e21_V_per_m2": 6.82, "asymmetry": 0.0, "Vzz_axis": "along c", "isotope": "115In", "quadrupole_coupling_size_MHz": 127, "highest_NQR_line_MHz": 21.2}, "In2": {"Vzz_1e21_V_per_m2": 8.72, "asymmetry": 0.0, "Vzz_axis": "along c", "isotope": "115In", "quadrupole_coupling_size_MHz": 163, "highest_NQR_line_MHz": 27.1}, "In3": {"Vzz_1e21_V_per_m2": 6.43, "asymmetry": 0.0, "Vzz_axis": "along c", "isotope": "115In", "quadrupole_coupling_size_MHz": 120, "highest_NQR_line_MHz": 20.0}, "In4": {"Vzz_1e21_V_per_m2": 6.55, "asymmetry": 0.04, "Vzz_axis": "at right angles to c", "isotope": "115In", "quadrupole_coupling_size_MHz": 122, "highest_NQR_line_MHz": 20.4}, "In5": {"Vzz_1e21_V_per_m2": 9.62, "asymmetry": 0.06, "Vzz_axis": "at right angles to c", "isotope": "115In", "quadrupole_coupling_size_MHz": 180, "highest_NQR_line_MHz": 29.9}}}, "structure": {"cell": {"a": 4.641, "c": 18.452}, "sites": [["Ca", "1a", 0, 0, 0], ["Ca", "2g", 0, 0, 0.2561], ["Sc", "1b", 0, 0, 0.5], ["In", "1c", 0.5, 0.5, 0], ["In", "1d", 0.5, 0.5, 0.5], ["In", "2h", 0.5, 0.5, 0.2535], ["In", "4i", 0, 0.5, 0.1275], ["In", "4i", 0, 0.5, 0.3819]], "relaxed_in": "r²SCAN", "starting_structure": "a calculated one from the Alexandria database"}, "ground_state": {"method": "r²SCAN", "program": "dft", "energy_above_hull_meV_per_atom": 29, "magnetic_order": "none"}, "notes_on_the_results": {"notes": ["In 10²¹ V/m², Vzz comes out as +0.15 (asymmetry 0.00) at Ca1. That isn't given as a value, since it changes much with the k-points.", "At In5, a coarser mesh of k-points changes the gradient by 5%.", "By Löwdin's projections, In1's p orbital along the axis of Vzz holds 0.57 electrons, and the two across it 0.71 each on average; In2's p orbital along the axis of Vzz holds 0.59 electrons, and the two across it 0.76 each on average; In5's p orbital along the axis of Vzz holds 0.57 electrons, and the two across it 0.74 each on average. These counts move charge from anions to cations, so they compare only between sites with like neighbours, and to about 0.03 electron. In our tests an imbalance of under 0.2 electron followed the gradient poorly.", "At Ca2 and Sc, a coarser mesh of k-points may change the gradient by up to a quarter, or by 0.04 × 10²¹ V/m² where it is small."]}, "run_times": {"this_property": ["r²SCAN single point with electric field gradients, 2 runs (16 atoms): 11 s (256 k-points) and 16 s (484 k-points) on 16 vCPUs (AMD EPYC).", "r²SCAN single point (16 atoms, 600 k-points): 30 s on 16 vCPUs (AMD EPYC).", "Together these used 15 vCPU-minutes."]}}